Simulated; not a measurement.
{"formula": "TlI", "space_group": "Pm-3m", "property": "relaxed structure and ground state", "method": {"name": "PBE", "program": "dft", "in_general": "The crystal is relaxed with density functional theory in a plane-wave PAW code, using PBE, a GGA functional, with spin. DFT starts from a learned potential's guess (PET-MAD or PET-OMat) where that lies near the starting structure, and from the starting structure too where the guess goes far. A few collinear magnetic orders are tried wherever a moment survives, and the relaxation keeps the starting symmetry unless such an order lowers it. All this is at 0 K, for perfectly ordered crystals, without zero-point energy, spin–orbit coupling, a Hubbard U or long-range dispersion forces.", "caveats": ["Spin–orbit coupling, which is left out, may narrow this gap. In our tests on 202 insulators with thallium, pooled over methods from PBE and r²SCAN to hybrids and G₀W₀, it took 0.15 eV off the gap in the median, and up to 1.0."]}, "values": {"volume_Å3_per_atom": 39.34, "density_g_per_cm3": 6.99, "formation_energy_eV_per_atom": -0.631, "band_gap_eV": 1.82, "least_direct_gap_eV": 2.1, "magnetic_order": "none"}, "structure": {"cell": {"a": 4.285}, "sites": [["Tl", "1a", 0, 0, 0], ["I", "1b", 0.5, 0.5, 0.5]], "relaxed_in": "PBE", "starting_structure": "a calculated one from the Materials Project", "before_relaxation": {"space_group": "Pm-3m", "cell": {"a": 4.238}, "sites": [["Tl", "1a", 0, 0, 0], ["I", "1b", 0.5, 0.5, 0.5]]}}, "notes_on_the_results": {"notes": ["Relaxed TlI: space group Pm-3m, 2 atoms in the primitive cell, 39.34 Å³ per atom, 6.99 g/cm³", "Neighbours: Tl has 8 I at 3.71 Å [TlI₈ cube]. I has 8 Tl at 3.71 Å.", "Formation energy: −0.631 eV per atom, from hcp Tl (space group P6_3/mmc) and solid I₂ (space group Cmce).", "Magnetism: no moments survive from a start with parallel spins.", "Band gap (PBE): 1.82 eV, indirect, from a point near k = (0.17, 0.17, 0.17) to R. The least direct gap is 2.10 eV, at X. Spin–orbit coupling, which is left out, may narrow this gap. In our tests on 202 insulators with thallium, pooled over methods from PBE and r²SCAN to hybrids and G₀W₀, it took 0.15 eV off the gap in the median, and up to 1.0. Here k is in the reciprocal axes of the conventional cell."]}, "run_times": {"this_calculation": ["PBE single point (2 atoms, 108 k-points, spin-polarised): 3 s on 4 vCPUs (AMD EPYC).", "PBE relaxation, 2 runs (2 atoms): 3 s (108 k-points, 5 steps) and 3 s (500 k-points, 4 steps) on 4 vCPUs (AMD EPYC).", "PBE single point with band energies, 3 runs (2 atoms, 108 k-points): from 1 s (bands at 50 k-points) to 1 s (bands at 7 k-points) on 4 vCPUs (AMD EPYC), summing to 3 s.", "Together these used 48 vCPU-seconds."]}}